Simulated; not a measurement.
{"formula": "GaPSeS3", "space_group": "P1", "property": "orbital make-up of the electronic states", "method": {"name": "r²SCAN, with Löwdin's projections of the states", "program": "our DFT code", "known_error": "In our tests on 61 crystals, our DFT code and VASP agreed within 0.05 eV on a centre and 1 point on a share nine times in ten, but another choice of orbitals often changes a share by 10 to 60% of itself, and typically moves a centre by 0.1 eV, or by 0.3 for an early metal's d and 0.7 for a metal's p."}, "notes": ["Our DFT code projects the states on free atoms' orbitals, made orthogonal by Löwdin's method, and our own script averages over energy, so counts and shares are approximate.", "A shell's centre is the mean energy of the middle 80% of its filled states, over all its element's atoms, and its marks are the means around their 10% and 90% points. Its count includes its share of the bonds, so a formally empty shell has one too.", "Energies are from the valence-band top, and states are counted down to −17 eV. A shell may have gaps between its marks, so its centre is a mean and needn't be a level. Weight in a distant band can pull a mark far out, and the centre too.", "The shares of the highest filled and the lowest empty state are means over any states that are degenerate with them. Those within 0.3 eV can differ, since a flatter band nearby can outweigh that state.", "The rest of the states lies in shells that aren't named, such as most elements' outer s, or in no orbital, as between the atoms.", "These states are calculated without spin–orbit coupling, which would split Se 4p.", "The remaining notes are on the crystal's structure and ground state.", "The gap in r²SCAN is typically 20 to 30% too narrow, by our tests."], "structure": {"cell": {"a": 5.611, "b": 5.718, "c": 5.937, "alpha": 117.49, "beta": 118.06, "gamma": 90.1}, "sites": [["Ga", "1a", 0, 0, 0], ["P", "1a", 0.2567, 0.7616, 0.5057], ["Se", "1a", 0.8854, 0.4092, 0.2509], ["S", "1a", 0.1543, 0.0935, 0.7446], ["S", "1a", 0.3552, 0.8577, 0.2605], ["S", "1a", 0.5937, 0.6569, 0.7444]], "relaxed_in": "r²SCAN", "starting_structure": "a calculated one from the Open Quantum Materials Database"}, "values": {"filled_shells": {"Ga 4s": {"electrons_per_atom": 1.0, "centre_eV": -7.5, "lower_mark_eV": -13.5, "upper_mark_eV": -3.4}, "Ga 4p": {"electrons_per_atom": 1.7, "centre_eV": null, "lower_mark_eV": null, "upper_mark_eV": -1.6}, "P 3p": {"electrons_per_atom": 2.9, "centre_eV": null, "lower_mark_eV": null, "upper_mark_eV": -3.5}, "Se 4p": {"electrons_per_atom": 4.3, "centre_eV": -2.05, "lower_mark_eV": -5.9, "upper_mark_eV": -0.3}, "S 3p": {"electrons_per_atom": 4.5, "centre_eV": -2.59, "lower_mark_eV": -6.5, "upper_mark_eV": -0.6}}, "shares_within_0.3_eV_of_the_valence_band_top_percent": {"Se 4p": 50, "S 3p": 45, "Ga 4p": 1, "P 3p": 1, "the rest": 3}, "shares_within_0.3_eV_of_the_conduction_band_bottom_percent": {"S 3p": 33, "Se 4p": 18, "Ga 4p": 9, "P 3p": 4, "Ga 4s": 1, "the rest": 35}, "shares_of_the_highest_filled_state_percent": {"Se 4p": 53, "S 3p": 43, "Ga 4p": 1, "P 3p": 1, "the rest": 2}, "shares_of_the_lowest_empty_state_percent": {"S 3p": 36, "Se 4p": 19, "Ga 4p": 6, "Ga 4s": 1, "the rest": 37}}, "ground_state": {"method": "r²SCAN", "program": "our DFT code", "energy_above_hull_meV_per_atom": 3, "magnetic_order": "none"}, "notes_on_the_results": {"notes": ["Part of Ga 4p lies far down, among the s bands, which pull its lower mark down to −13.9 eV, and can pull its centre too, which comes out at −5.91 eV, so neither is given as a value.", "Part of P 3p lies far down, among the s bands, which pull its lower mark down to −13.1 eV, and can pull its centre too, which comes out at −7.29 eV, so neither is given as a value."]}, "run_times": {"this_property": ["Our DFT code, r²SCAN single point with density of states (6 atoms, 180 k-points, 1,872-point k-mesh for the density of states): 37 s on 16 vCPUs (AMD EPYC)."]}}